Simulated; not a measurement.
{"formula": "Cs2AcU3O12", "space_group": "R-3m", "property": "orbital make-up of the electronic states", "method": {"name": "r²SCAN, with Löwdin's projections of the states", "program": "our DFT code", "known_error": "In our tests on 61 crystals, our DFT code and VASP agreed within 0.05 eV on a centre and 1 point on a share nine times in ten, but another choice of orbitals often changes a share by 10 to 60% of itself, and typically moves a centre by 0.1 eV, or by 0.3 for an early metal's d and 0.7 for a metal's p."}, "notes": ["Our DFT code projects the states on free atoms' orbitals, made orthogonal by Löwdin's method, and our own script averages over energy, so counts and shares are approximate.", "A shell's centre is the mean energy of the middle 80% of its filled states, over all its element's atoms, and its marks are the means around their 10% and 90% points. Its count includes its share of the bonds, so a formally empty shell has one too.", "What a shell has below the lowest energy that is counted, as in the 2s bands of N, O and F, is left out, so its count can be short.", "Energies are from the Fermi level, and states are counted down to −12 eV, or −17 for Cs 5p. A shell may have gaps between its marks, so its centre is a mean and needn't be a level. Weight in a distant band can pull a mark far out, and the centre too.", "In reality the 5f states of U are much changed by spin–orbit coupling and by correlation, which are left out, so their figures are only a rough guide.", "Densities of states are of both spins, and are converged to about 5%, except beside narrow peaks and in dips. Those at the Fermi level are averaged over about 0.1 eV, so beside a steep edge they take in its tail.", "The empty d shell of Cs isn't projected on, though those of Ca, Sr and Ba are. So the other atoms' figures take in part of that weight, and can read up to about a fifth higher than they would beside one of those three.", "The rest of the states lies in shells that aren't named, such as most elements' outer s, or in no orbital, as between the atoms. Most metals' empty p shells aren't projected on, so their neighbours' counts and shares take in part of that weight.", "The d shells of Ac and U are wide enough to take in part of the neighbours' states, so their weight in the filled states and at the Fermi level can be too high.", "The f shell of Ac is empty in the free atom, so its count is mixed in from other states, and its weight in the filled states and at the Fermi level depends much on the projection.", "These states are calculated without spin–orbit coupling, which would split Cs 5p.", "The remaining notes are on the crystal's structure and ground state.", "Without a U, r²SCAN can turn an insulating oxide or halide with moments into a metal.", "r²SCAN can give a metal moments that are too large, or that the real one lacks, and can choose the wrong order."], "caution": "The crystal's structure or ground state is in some doubt; see the notes after the results.", "structure": {"cell": {"a": 8.254, "c": 17.822}, "sites": [["Cs", "6c", 0, 0, 0.387], ["Ac", "3a", 0, 0, 0], ["U", "9d", 0.5, 0, 0.5], ["O", "18h", 0.1217, 0.8783, 0.1599], ["O", "18h", 0.1654, 0.8346, 0.9414]], "relaxed_in": "r²SCAN", "starting_structure": "a calculated one from the Alexandria database"}, "values": {"filled_shells": {"Cs 5p": {"electrons_per_atom": 5.9, "centre_eV": -6.6, "lower_mark_eV": -6.9, "upper_mark_eV": -6.2}, "Ac 6d": {"electrons_per_atom": 0.9, "centre_eV": -2.76, "lower_mark_eV": -3.8, "upper_mark_eV": -1.0}, "Ac 5f": {"electrons_per_atom": 0.4, "centre_eV": -2.01, "lower_mark_eV": -3.9, "upper_mark_eV": -0.4}, "U 6d": {"electrons_per_atom": 1.7, "centre_eV": -3.13, "lower_mark_eV": -3.9, "upper_mark_eV": -2.0}, "U 5f": {"electrons_per_atom": 2.5, "centre_eV": -1.8, "lower_mark_eV": -2.9, "upper_mark_eV": -0.4}, "O 2p": {"electrons_per_atom": 4.5, "centre_eV": -2.01, "lower_mark_eV": -3.5, "upper_mark_eV": -0.4}}, "states_at_the_fermi_level_per_eV_per_atom": 0.52, "mean_states_per_eV_per_atom_in_ranges_from_the_fermi_level": {"−1.5 to 0 eV": 0.83, "−0.3 to 0 eV": 0.94, "0 to 0.3 eV": 0.19, "0 to 1.5 eV": 0.039}, "shares_at_the_fermi_level_percent": {"O 2p": 75, "U 5f": 13, "Ac 6d": 1, "Ac 5f": 1, "the rest": 9}, "states_at_the_fermi_level_per_eV_per_atom_of_its_element": {"Ac 6d": 0.13, "Ac 5f": 0.07, "U 6d": 0.013, "U 5f": 0.42, "O 2p": 0.58}}, "ground_state": {"method": "r²SCAN", "program": "our DFT code", "energy_above_hull_meV_per_atom": 66, "magnetic_order": "ferromagnetic", "kind_of_order_is_decided_in_this_method": false}, "notes_on_the_results": {"notes": ["Within 1.5 eV of the Fermi level the density of states, per eV and atom and averaged over about 0.1 eV, is highest (1.19) at −0.30 eV. Within 1.5 eV of the Fermi level it is lowest (0.000) at +1.25 eV.", "The remaining notes are on the crystal's structure and ground state.", "The magnetic order is undecided, since the lowest states are too close to rank with confidence.", "The ground state's Fermi level lies about 0.1 eV below a gap of about 2.1 eV, with 1 hole between them for every 18 atoms.", "The moments vanish in a run with spin–orbit coupling, so the magnetic order that is given may exist only without it."]}, "run_times": {"this_property": ["Our DFT code, r²SCAN single point with density of states (18 atoms, 6×6×6 k-mesh, 10×10×10 k-mesh for the density of states, spin-polarised): 66 s on 16 vCPUs (AMD EPYC)."]}}